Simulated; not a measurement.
{"formula": "Na3Sr3TcO8", "space_group": "R-3m", "property": "band gap", "method": {"name": "HSE06, without phonons or spin–orbit coupling, but for the values that name the coupling", "program": "dft", "known_error": "In our tests on 150 semiconductors to which it gave 1 to 4 eV, HSE06 missed the measured gap by 0.3 eV on average, and was up to about 1 eV too narrow in ionic ones."}, "notes": ["In our tests on 16 gaps under 4 eV, HSE06 with the coupling was 0.2 eV narrower than measured on average, and it can be 1 eV narrower in an ionic crystal.", "Coordinates of k are in the reciprocal axes of the conventional cell."], "structure": {"cell": {"a": 7.007, "c": 16.431}, "sites": [["Na", "9d", 0.5, 0, 0.5], ["Sr", "9e", 0.5, 0, 0], ["Tc", "3a", 0, 0, 0], ["O", "6c", 0, 0, 0.2539], ["O", "18h", 0.1283, 0.8717, 0.0656]], "relaxed_in": "r²SCAN", "starting_structure": "a calculated one from the Alexandria database"}, "values": {"band_gap_eV": 1.78, "gap_type": "direct", "valence_top_at": "Γ", "conduction_bottom_at": "Γ", "least_direct_gap_eV": 1.78, "band_gap_with_spin_orbit_eV": 1.73}, "ground_state": {"method": "r²SCAN", "program": "dft", "energy_above_hull_meV_per_atom": 81, "band_gap_eV": 1.0, "magnetic_order": "none"}, "notes_on_the_results": {"notes": ["The conduction bands are as low at the zone-boundary point k = (0, 0.5, 1), to within 0.01 eV.", "The gap with spin–orbit coupling is HSE06's, less the 0.05 eV that the coupling takes from the gap in r²SCAN on this structure."]}, "run_times": {"this_property": ["HSE06 single point (15 atoms, 4×4×4 k-mesh): 19 s on 16 vCPUs (Intel Xeon).", "r²SCAN+SOC single point with band energies (15 atoms, 4×4×4 k-mesh, with a search for the band edges over many further k-points): 12 s on 16 vCPUs (Intel Xeon).", "Together these used 8.3 vCPU-minutes.", "Of these, the runs added for a study of the band edges with spin–orbit coupling (methods run: r²SCAN+SOC) used 3.2 vCPU-minutes.", "A calculation may also rest on runs that weren't added for it."]}}